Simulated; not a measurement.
{"formula": "Fe3Pa(BO3)4", "space_group": "P1", "property": "Bader charges", "method": {"name": "r²SCAN+U (U = 2.5 eV on Fe), with Bader's analysis of the density", "program": "our DFT code", "known_error": "In our tests on over 100 crystals, our DFT code's and VASP's mean charges of an element differed by 0.01 e in the median, and by about 0.3 e at most, in perchlorates, where our DFT code's match a calculation with all the electrons."}, "notes": ["Sites are numbered by element in the order of the structure's list, and are given only where an element's atoms differ by 0.05 e or more.", "A Bader charge is not an oxidation state: in a salt it's usually smaller, and in an alloy it also counts how the atoms share the space.", "Our own script averages the atoms' charges, and gives any maximum of the density on a bond between two like atoms of a non-metal or metalloid to those atoms.", "The values leave out spin–orbit coupling.", "The remaining notes are on the crystal's structure and ground state.", "Few compounds of Pa have been made, so a missing competing phase is likelier than usual.", "In our tests on oxides, the gap in r²SCAN with a U missed measured ones by 0.5 eV on average, and was about as often too wide as too narrow.", "With spin–orbit coupling a gap in r²SCAN+U is usually too narrow, so it needn't be nearer the real one than the gap without.", "r²SCAN+U can choose the wrong magnetic order, or give one to a crystal that really has none.", "With a U, an order of the d orbitals can distort a crystal far more than it really does."], "caution": "The crystal's structure or ground state is in some doubt; see the notes after the results.", "values": {"mean_charges_e": {"Fe": 1.7, "Pa": 3.05, "B": 2.42, "O": -1.49}, "charges_of_unlike_sites_e": {"Fe1": 1.55, "Fe2": 1.54, "Fe3": 2.02, "O1": -1.54, "O2": -1.5, "O3": -1.45, "O4": -1.49, "O5": -1.48, "O6": -1.49, "O7": -1.48, "O8": -1.47, "O9": -1.48, "O10": -1.49, "O11": -1.45, "O12": -1.52}, "mean_basin_volumes_Å3": {"Fe": 9.1, "Pa": 15.5, "B": 1.5, "O": 13.1}}, "structure": {"cell": {"a": 6.081, "b": 6.104, "c": 6.12, "alpha": 98.18, "beta": 104.5, "gamma": 105.97}, "sites": [["Fe", "1a", 0, 0, 0], ["Fe", "1a", 0.0644, 0.4427, 0.4222], ["Fe", "1a", 0.5306, 0.5488, 0.8726], ["Pa", "1a", 0.5621, 0.9636, 0.4623], ["B", "1a", 0.0266, 0.9437, 0.4724], ["B", "1a", 0.0338, 0.4997, 0.9305], ["B", "1a", 0.4818, 0.0428, 0.9265], ["B", "1a", 0.5784, 0.4932, 0.3838], ["O", "1a", 0.0479, 0.3568, 0.083], ["O", "1a", 0.1714, 0.507, 0.7804], ["O", "1a", 0.1867, 0.8297, 0.4437], ["O", "1a", 0.3757, 0.0059, 0.0975], ["O", "1a", 0.4547, 0.5541, 0.5269], ["O", "1a", 0.4771, 0.2077, 0.7945], ["O", "1a", 0.5821, 0.6251, 0.2184], ["O", "1a", 0.6012, 0.8976, 0.8581], ["O", "1a", 0.7003, 0.3399, 0.429], ["O", "1a", 0.8833, 0.633, 0.9301], ["O", "1a", 0.9203, 0.9329, 0.6445], ["O", "1a", 0.9393, 0.0601, 0.3191]], "relaxed_in": "r²SCAN+U (U = 2.5 eV on Fe)", "starting_structure": "a calculated one from the Alexandria database"}, "ground_state": {"method": "r²SCAN+U", "program": "our DFT code", "energy_above_hull_meV_per_atom": 73, "magnetic_order": "ferrimagnetic", "kind_of_order_is_decided_in_this_method": false}, "notes_on_the_results": {"notes": ["The remaining notes are on the crystal's structure and ground state.", "The crystal's relaxation moved far from the starting structure.", "The crystal's relaxation began in space group R32 with 20 atoms in the primitive cell, and didn't keep that symmetry.", "The magnetic order is undecided, since the order that was lowest in rougher runs has no final run on this structure.", "The pattern of the opposed spins is in doubt, since the order that was lowest in rougher runs seems to lack a change of structure by which the ground state gained.", "Against the structure on which the magnetic orders were first compared, the lowest one's relaxation strains the crystal by up to 3.7% and shifts atoms by up to 0.42 Å."]}, "run_times": {"this_property": ["Our DFT code, r²SCAN+U single point with Bader charges (20 atoms, 180 k-points, spin-polarised): 1.8 min on 16 vCPUs (Intel Xeon)."]}}